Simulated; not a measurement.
{"formula": "K2SrCaF6", "space_group": "P2_1/c", "property": "spin–orbit splittings at the band edges", "method": {"name": "r²SCAN with spin–orbit coupling", "program": "dft", "known_error": "In our tests on 11 semiconductors with no atom heavier than tellurium, r²SCAN's split-off energies were typically 5% under the measured ones (in Carrier and Wei, arXiv:cond-mat/0403409), while its gaps are usually too narrow, and its spin splittings have had only one test against measurement (Sakano et al., arXiv:1205.3005)."}, "notes": ["The bands, and so the gap, were made self-consistent with spin–orbit coupling, with no atom moved.", "The crystal has an inversion, which with time reversal keeps every level twofold, so no band's spins are split.", "Coordinates of k are in the reciprocal axes of the conventional cell.", "The remaining notes are on the crystal's structure and ground state.", "The gap of a halide in r²SCAN is typically 25 to 35% too narrow, by our tests."], "values": {"r²SCAN_gap_without_the_coupling_eV": 7.38, "r²SCAN_gap_with_the_coupling_eV": 7.38, "valence_top_at": "zone-boundary point k = (0, 0.5, 0.5)", "conduction_bottom_at": "Γ", "valence_spin_splitting_meV": 0, "valence_spin_splitting_coefficient_α_eV_Å": 0, "conduction_spin_splitting_meV": 0, "conduction_spin_splitting_coefficient_α_eV_Å": 0}, "structure": {"cell": {"a": 6.228, "b": 6.412, "c": 10.812, "beta": 124.92}, "sites": [["K", "4e", 0.2662, 0.0507, 0.7499], ["Sr", "2a", 0, 0, 0], ["Ca", "2d", 0.5, 0, 0.5], ["F", "4e", 0.1547, 0.0434, 0.259], ["F", "4e", 0.2673, 0.6987, 0.0546], ["F", "4e", 0.3629, 0.2144, 0.058]], "relaxed_in": "r²SCAN", "starting_structure": "a calculated one from the Alexandria database"}, "ground_state": {"method": "r²SCAN", "program": "dft", "energy_above_hull_meV_per_atom": 35, "magnetic_order": "none"}, "notes_on_the_results": {"notes": ["Without the coupling, neither edge is a threefold level that lies clear of the other bands, so no split-off energy is given."]}, "run_times": {"this_property": ["r²SCAN+SOC single point with band energies (20 atoms, 36 k-points, with a search for the band edges over many further k-points): 26 s on 16 vCPUs (Intel Xeon)."]}}